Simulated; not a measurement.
{"formula": "Ir2CuAl8", "space_group": "Immm", "property": "electric field gradients and quadrupole couplings", "method": {"name": "r²SCAN", "program": "dft", "known_error": "These runs use's own PAW data, which differ from the ground state's."}, "notes": ["The gradients are for atoms at rest. Vzz is the tensor's principal value of largest size. A coupling is the size of eQVzz/h, for the isotope's tabulated quadrupole moment Q (Stone, IAEA, INDC(NDS)-0833, 2021). A site's number counts its element's sites in the structure's order.", "Spin–orbit coupling is left out, which can move the gradients at and beside Ir. In our tests it moved some heavy elements' by next to nothing, and Bi's in Bi₂Se₃ by over half."], "caution": "Some of these results are doubtful; see the notes after them.", "structure": {"cell": {"a": 4.203, "b": 7.765, "c": 10.073}, "sites": [["Ir", "4i", 0, 0, 0.2805], ["Cu", "2a", 0, 0, 0], ["Al", "4h", 0, 0.1693, 0.5], ["Al", "4j", 0.5, 0, 0.1315], ["Al", "8l", 0, 0.2915, 0.1563]], "relaxed_in": "r²SCAN", "starting_structure": "a calculated one from the Alexandria database"}, "values": {"sites": {"Ir": {"Vzz_1e21_V_per_m2": 5.44, "asymmetry": 0.52, "Vzz_axis": "along c (towards a neighbouring Cu)", "isotope": "191Ir", "quadrupole_coupling_size_MHz": 107, "highest_NQR_line_MHz": 56.1}, "Cu": {"Vzz_1e21_V_per_m2": -2.23, "asymmetry": 0.95, "isotope": "63Cu", "quadrupole_coupling_size_MHz": 11.8, "highest_NQR_line_MHz": 6.76}, "Al1": {"Vzz_1e21_V_per_m2": -2.23, "asymmetry": 0.01, "isotope": "27Al", "quadrupole_coupling_size_MHz": 7.91, "highest_NQR_line_MHz": 2.37}, "Al2": {"Vzz_1e21_V_per_m2": 3.67, "asymmetry": 0.38, "isotope": "27Al", "quadrupole_coupling_size_MHz": 13.0, "highest_NQR_line_MHz": 3.8}, "Al3": {"Vzz_1e21_V_per_m2": 1.26, "asymmetry": 0.36, "isotope": "27Al", "quadrupole_coupling_size_MHz": 4.45, "highest_NQR_line_MHz": 1.3}}}, "ground_state": {"method": "r²SCAN", "program": "dft", "energy_above_hull_meV_per_atom": 93, "magnetic_order": "none"}, "notes_on_the_results": {"notes": ["By Löwdin's projections in the DFT code, Ir's d orbitals hold 8.18 electrons, and dxy + dx²−y² − (dxz + dyz)/2 − dz² is +0.01, with z along the axis of Vzz. These counts move charge from anions to cations, so they compare only between sites with like neighbours, and to about 0.03 electron. A positive imbalance makes Vzz more positive, but uneven p orbitals, which aren't counted, often outweigh it.", "The gradient at Ir is less sure than the known error says.", "At Cu, Al1, Al2 and Al3, a coarser mesh of k-points may change the gradient by up to a quarter, or by 0.04 × 10²¹ V/m² where it is small.", "Where the asymmetry is near 1, Vzz's sign and axis say little."]}, "run_times": {"this_property": ["r²SCAN single point with electric field gradients (11 atoms, 1,215 k-points): 88 s on 4 vCPUs (Intel Xeon).", "r²SCAN single point with electric field gradients on a coarser k-mesh as a check (11 atoms, 540 k-points): 36 s on 4 vCPUs (Intel Xeon).", "r²SCAN single point (11 atoms, 540 k-points): 43 s on 4 vCPUs (Intel Xeon).", "Together these used 11 vCPU-minutes."]}}